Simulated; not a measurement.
{"formula": "Ta5Ru", "space_group": "C2/m", "property": "Mössbauer parameters", "of": {"nucleus": "99Ru"}, "method": {"name": "r²SCAN", "program": "dft", "known_error": "In our tests its isomer shifts missed 11 measured ones by 0.06 mm/s on average, of a range of 1.9."}, "notes": ["The parameters are for atoms at rest. Velocities are for the γ ray of 89.4 keV. The coupling is eQVzz, for the excited level's tabulated quadrupole moment Q of +231 mb (Stone, IAEA, INDC(NDS)-0833, 2021).", "The isomer shift is against Ru metal, from the density at the nucleus by a straight line that is fitted to the measured shifts of 11 sites. Four of those are complex ions, which we calculated in salts of our own choice. We haven't compared this nucleus's calculated couplings with measured ones.", "Spin–orbit coupling is left out, which can move the gradients at and beside Ta. In our tests it moved some heavy elements' by next to nothing, and Bi's in Bi₂Se₃ by over half."], "values": {"sites": {"Ru": {"isomer_shift_mm_per_s": -0.01, "quadrupole_coupling_mm_per_s": 0.6, "Vzz_1e21_V_per_m2": 7.78, "asymmetry": 0.49, "Vzz_axis": "along b"}}}, "structure": {"cell": {"a": 10.308, "b": 3.248, "c": 6.499, "beta": 109.02}, "sites": [["Ta", "2a", 0, 0, 0], ["Ta", "4i", 0.3357, 0, 0.1727], ["Ta", "4i", 0.3379, 0, 0.664], ["Ru", "2c", 0, 0, 0.5]], "relaxed_in": "r²SCAN", "starting_structure": "a calculated one from the Alexandria database"}, "ground_state": {"method": "r²SCAN", "program": "dft", "energy_above_hull_meV_per_atom": 0, "magnetic_order": "none"}, "notes_on_the_results": {"notes": ["By Löwdin's projections, Ru's d orbitals hold 7.30 electrons, and dxy + dx²−y² − (dxz + dyz)/2 − dz² is +0.02, with z along the axis of Vzz. These counts move charge from anions to cations, so they compare only between sites with like neighbours, and to about 0.03 electron. A positive imbalance makes Vzz more positive, but uneven p orbitals, which aren't counted, often outweigh it."]}, "run_times": {"this_property": ["r²SCAN single point with electric field gradients, 2 runs (6 atoms): 11 s (1,920 k-points) and 18 s (3,888 k-points) on 16 vCPUs (AMD EPYC).", "r²SCAN single point (6 atoms, 972 k-points): 24 s on 4 vCPUs (AMD EPYC).", "Together these used 9.3 vCPU-minutes."]}}